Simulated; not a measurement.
{"formula": "C2H3KS3", "space_group": "P2_1/c", "property": "surface energy and band edges", "of": {"face": "(1 0 1)", "termination": "H, with CH at 0.50 Å beneath it as cut"}, "method": {"name": "r²SCAN+rVV10 on a slab", "program": "dft"}, "notes": ["The cut parts a slightly buckled plane of atoms, and a face that ends in the whole plane can have very different values.", "The cut breaks 8.2 K–S (3.27 to 3.50 Å) and 2.1 C–S (1.71 Å) bonds per nm², for the two new faces together.", "The slab is bare and stoichiometric. A learned potential (PET-OMat) chose its cut and starting positions, from which r²SCAN+rVV10 relaxed it.", "The remaining notes are on the crystal's structure and ground state.", "The gap in r²SCAN+rVV10 is typically 20 to 30% too narrow, by our tests."], "caution": "Some of these results are doubtful; see the notes after them.", "structure": {"cell": {"a": 7.552, "b": 6.519, "c": 12.718, "beta": 91.39}, "sites": [["K", "4e", 0.0022, 0.1793, 0.1181], ["C", "4e", 0.2067, 0.1964, 0.3835], ["C", "4e", 0.4541, 0.5388, 0.1656], ["H", "4e", 0.3879, 0.0315, 0.7319], ["H", "4e", 0.4165, 0.0383, 0.5923], ["H", "4e", 0.4216, 0.7014, 0.1603], ["S", "4e", 0.0189, 0.679, 0.1285], ["S", "4e", 0.3122, 0.0096, 0.3078], ["S", "4e", 0.3205, 0.1297, 0.9548]], "relaxed_in": "r²SCAN+rVV10", "starting_structure": "a measured one from the Crystallography Open Database", "slab": {"atoms": 72, "thickness_A": 12.8, "surface_cell": {"a": 6.52, "b": 14.95, "gamma": 90.0}}}, "values": {"surface_energy_J_per_m2": null, "ionisation_energy_eV": null, "electron_affinity_eV": null}, "ground_state": {"method": "r²SCAN+rVV10", "program": "dft", "energy_above_hull_meV_per_atom": 99, "magnetic_order": "none"}, "notes_on_the_results": {"notes": ["More than 3.5 Å below the face, neighbouring atoms move 0.9 Å against each other as the slab relaxes, so it may no longer be a piece of this crystal. So its figures are unreliable, and none is given as a value."], "on_the_method": {"known_error": "None applies, since it gives no value."}}, "run_times": {"this_property": ["The learned potential PET-OMat, first guess at the structure, which DFT may not use (36 atoms): 13 s on 4 vCPUs (AMD EPYC).", "The learned potential PET-OMat, screening and relaxations of candidate slabs, 4 runs: from 3.2 min (at most 128 atoms, 1 face) to 22 min (at most 128 atoms, 12 faces) on 16 vCPUs (AMD EPYC), summing to 44 min.", "r²SCAN+rVV10 relaxation in a fixed cell, 9 runs (cell with vacuum): from 30 s (72 atoms, 9 k-points, 5 steps) to 2.3 min (108 atoms, 6 k-points, 12 steps) on 16 vCPUs (AMD EPYC), summing to 9.4 min.", "r²SCAN+rVV10 single point, 15 runs: from 9 s (36 atoms, 24 k-points) to 50 s (108 atoms, 8 k-points, cell with vacuum) on 16 vCPUs (AMD EPYC), summing to 4.9 min.", "r²SCAN+rVV10 single point (36 atoms, 4 k-points, cell with vacuum): 22 s on 4 vCPUs (AMD EPYC).", "r²SCAN+rVV10 single point with band energies, 5 runs: from 6 s (36 atoms, 18 k-points, bands at 1 k-point) to 79 s (108 atoms, 8 k-points, bands at 14 k-points, cell with vacuum) on 16 vCPUs (AMD EPYC), summing to 3.9 min.", "HSE06 single point with band energies (36 atoms, 18 k-points, bands at 4 k-points): 33 s on 32 vCPUs (AMD EPYC).", "HSE06 single point, 4 runs (cell with vacuum): from 23 s (36 atoms, 4 k-points) to 60 s (72 atoms, 2 k-points) on 16 vCPUs (AMD EPYC), summing to 2.5 min.", "Together these used 18 vCPU-hours.", "These runs were for 5 cuts of its faces together."]}}